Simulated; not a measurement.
{"film": "amorphous In–Ga–Zn oxide (In:Ga:Zn = 2:1:2)", "defect": "a proton", "series": "Protons in whole cells of amorphous In–Ga–Zn oxides, from film to film", "method": "Plane-wave PAW DFT in our DFT code, at the one k-point (¼, ¼, ¼) and at the film's own fixed lattice. r²SCAN found the structures, with the middle of a smooth cutoff at 330 eV in the searches and then at 540 eV. HSE06, DD-PBE0 and HISS are single points at those structures, at 510 eV. DD-PBE0 has 1/ε∞ = 0.265 of exact exchange, by the film's calculated ε∞, and HISS is a double range-separated hybrid. An even number of electrons was relaxed without spin, and then tested for a lower magnetic state in r²SCAN, but not in the hybrids. \"HSE06, relaxed\" has each structure converged again in HSE06. The search alone was at the k-point (½, ½, ½). A site is named by the metals about its O in the perfect film. The proton was relaxed from three starts on every O, and from more on the lower ones, with no anneal of the film. The hydride was relaxed in holes throughout the cell, and again about the lowest. A minimum or a hop wasn't kept if its atoms that move over 0.5 Å are 20 or more, and form a chain across the cell, and so join their own images. A glass can relax for good when it's disturbed. So at low or limiting minima the defect was undone and the film relaxed, and any gain of over 0.05 eV was added back there, and at each minimum that is nearer to that film than to the first. That test can miss a gain, so a low site may still owe some of its depth to one. It can also find a gain that a form hadn't taken, which puts that form too high. At −1, H was also searched throughout the cell as a hydroxyl beside two electrons that metals trap, mostly by drawing two metals together as the O between them made way. That search was at (¼, ¼, ¼), and passed over any form whose undoing left the glass itself lower. Each such form has its own correction for images. It had no hops, so how fast it arises is unknown. The table's energies are r²SCAN single points at 540 eV on the search's structures. An O's lowest minimum may also be one that the search for hops came upon, and the low sites were searched hardest. The cell's lowest were relaxed again at 540 eV. A linear fit of ours, of the hybrids' energies to interatomic distances, then picked any further minima of charge +1 that a hybrid might put under the lowest, and up to three of those were converged too. One was passed over if it lay in another relaxed film, or if its own or a neighbour's undoing showed a gain in r²SCAN, or by that fit one of over half its depth in a hybrid. No value is the fit's. A formation energy has the Fermi level at the same method's conduction edge, with the atoms at rest, counts O from ½O₂ and H from ½H₂, and has Kumagai and Oba's correction for a charge's images, as the mean over the cell's converged structures at that charge. The level is the Fermi level at which the lowest forms that were found at the two charges tie, wherever they lie in the cell. It's counted from that edge, so one in the gap is negative. Lengths, charges and harmonic wavenumbers are r²SCAN's. In, Ga and Zn count as bonded to O within 2.65, 2.35 and 2.5 Å, and to H within 2.45, 2.2 and 2.25. A bond to O is broken or made if it passes that by 0.15 Å on both sides.", "film's_making": "The film is modelled by 7 cubic, periodic and stoichiometric cells of 161 atoms, with no surface and no hydrogen of their own. A learned potential cooled each from a melt, at 10 K/ps from 1,900 to 700 K, at no pressure. 1 more of this film's cells was dropped for beginning to crystallise. r²SCAN relaxed the cells to zero pressure, though a cube keeps a shear stress of about 1 GPa, and aged them: it put a vacancy (neutral, and +2) or a proton at each O, or a hydride beside each metal atom, relaxed, undid that and relaxed again, and kept any form that was over 0.04 eV lower with no O–O or metal–metal bond. A wider search can still find lower ones. A sputtered or ALD film isn't made so, and its structure may differ.", "known_errors": "In six cells of different compositions, r²SCAN's search for the proton went on with more starts at every O and about 70% more hops, which lowered the lowest site in one, by 0.06 eV. An anneal by a learned potential, of 32 ps at up to 900 K, then led to a deeper site in two, by 0.12 and 0.18 eV (9 and 15% of the long-range barrier), or in all six, by up to 0.5, if changes that span the cell count. None of those cells was of lowered density. Some of a site's depth in a hybrid may be a gain of the film's that r²SCAN lacks. The remaining tests were of defects at single sites in such films. Forms in five compositions were relaxed again in cells eight times as large, in r²SCAN at the lower cutoff and with no new search. Some bare vacancies then gave their electrons to the band, and fell by 0.4 to 1.5 eV (30% of r²SCAN's gap or more), so the small cell can hold forms that a film wouldn't. They were all three neutral ones whose filled level lay within 0.3 eV of the conduction edge, three of 13 from there to 0.7, and seven of nine at +1 within 0.6, but none of 13 deeper forms. With electrons kept at the defect, 39 levels moved by 0.05 eV (root mean square; 4% of that gap), and 81 formation energies by 0.06, but 20 others, in which more than five atoms move over 0.5 Å, by 0.18 (15%). At the same structures, 16 r²SCAN levels differed in VASP by 0.04 eV, and 40 formation energies by 0.07 (root mean squares; 3 and 5% of the gap). From each method's conduction edge, 29 levels lay on average 0.57 eV higher in r²SCAN than in the RPA with G₀W₀'s edge, and 0.40 higher in HSE06 (19 and 14% of G₀W₀'s gap). DD-PBE0's and HISS's differed from the RPA's by 2 and 5% of it (root mean squares), though their gaps are 17% wider. Those tests were made before the hydroxyl was searched at −1. With about twice the starts its energy stayed within 0.05 eV at 17 of 24 sites, fell at six, by up to 0.3 eV (about 25% of r²SCAN's gap), and rose at one, by 0.4. A site then also starts from the whole cell's other minima, which lowered about one in eight, by a median of 0.3 eV and up to 1.2. Others may be missed by as much. In cells eight times as large, 20 forms with two electrons trapped beside one H were relaxed again too. Five of the nine whose filled level lay over r²SCAN's conduction edge or within 0.3 eV of it gave them to the band, but none of 11 deeper ones. With their electrons kept, their levels moved by 0.05 eV (root mean square; 3% of r²SCAN's gap). With the hydroxyl, 13 r²SCAN levels differed in VASP by 0.02 eV (2% of the gap), and 11 lay on average 0.57 eV over the RPA's, HSE06's 0.36 over, DD-PBE0's 0.04 under and HISS's 0.06 over (19, 12, 1 and 2% of G₀W₀'s gap). The correction for images puts its whole charge at the H, which by a model of two point charges lowers its level by about 0.02 eV.", "lab_check": "We found no measured thermodynamic level or formation energy of this defect in an amorphous film, so those and their trends with composition are unchecked. r²SCAN and HSE06 make H a shallow donor in crystalline ZnO, In₂O₃ and β-Ga₂O₃, as H or muonium is observed to be, while DD-PBE0 and HISS put its (+1/−1) level 0.3 eV under β-Ga₂O₃'s conduction edge. In dense amorphous InGaZnO₄ each method makes the lowest H⁺ stabler than the lowest H⁻ up to the conduction edge, in all eight cells, and in HSE06 no neutral atom was stable at any of 58 sites, as measured carriers and muons imply. A hydroxyl beside two trapped electrons, which was searched after that check, is stabler than the cell's lowest H⁺ at the edge in one of them in DD-PBE0 and HISS, and in none in r²SCAN or HSE06. With no bar set, H⁻'s filled level there (at the 50 or so sites where it stood out from the valence band) was on average 27% shallower in HSE06 than a measured state that grows with H but may be OH's, and 3 to 6% deeper in HISS and DD-PBE0. Five of hydrogen's harmonic wavenumbers in crystalline ZnO and In₂O₃ were 5.3% from measured ones in r²SCAN (root mean square, with the stretches' anharmonicity taken out), which just misses our bar of 5%. HSE06's gap of amorphous InGaZnO₄ is 21% under measured ones, and DD-PBE0's and HISS's are 8 to 9% over.", "cell": {"name": "cell 3", "atoms": "In28 Ga14 Zn28 O91", "side_Å": 12.62, "film's_density_g/cm³": 6.03, "defects_per_cm³": "5e+20"}, "table_in_r²SCAN": {"columns": "the O and its metals; and at its lowest minimum, H's distances to that O and to the next in Å, the furthest move of an atom of the film in Å, and the energy. Energies are in eV, over the table's lowest.", "rows": ["70 In2GaZn 1.001 1.69 0.6 0.88", "71 In2Zn2 0.996 1.76 1.4 1.14", "72 InGaZn2 1.003 1.59 0.5 0.67", "73 InGaZn 1.032 1.54 0.4 0.32", "74 InGa2 0.971 2.20 0.9 0.60", "75 InGa2 0.982 2.09 0.6 0.76", "76 InZn3 0.969 2.35 0.8 0.85", "77 InZn3 1.023 1.57 2.1 0.49", "78 In2GaZn 0.969 2.11 1.1 0.49", "79 In3Zn 1.019 1.64 0.7 0.75", "80 In2Zn2 0.985 1.87 0.8 0.97", "81 In4 0.997 1.64 0.2 1.38", "82 In2Zn2 0.975 1.98 0.7 1.26", "83 InGaZn 0.982 1.98 0.8 0.71", "84 In3 0.970 2.51 0.5 0.27", "85 Zn3 0.982 2.00 0.6 0.29", "86 In2Zn 0.989 1.77 0.4 0.40", "87 Ga2Zn2 1.020 1.52 0.9 0.30", "88 In2Zn 0.967 2.53 0.8 0.24", "89 GaZn3 0.970 2.51 1.2 1.16", "90 Ga2Zn 0.970 2.61 0.4 0.66", "91 InGa2 0.986 1.79 0.2 1.45", "92 In2Zn2 0.979 1.68 0.8 0.14", "93 InGaZn2 0.970 2.41 1.2 1.17", "94 InGaZn2 0.981 1.89 0.9 1.12", "95 In4 0.972 2.49 0.6 0.89", "96 InGa2 0.978 2.13 0.5 0.91", "97 In2GaZn 0.976 2.33 2.3 0.67", "98 InGaZn2 0.992 1.77 0.8 0.69", "99 In2Ga 0.972 2.47 0.4 0.65", "100 GaZn3 0.979 2.14 0.8 1.13", "101 In3 0.980 2.04 0.4 0.63", "102 In4 0.983 1.94 0.8 0.75", "103 Ga2Zn2 1.006 1.69 1.1 0.76", "104 In2GaZn 0.998 1.62 0.9 0.76", "105 In2Ga 0.976 2.27 0.6 0.14", "106 Ga2Zn 0.971 2.27 0.4 1.00", "107 In2GaZn 1.033 1.53 1.1 0.80", "108 InGaZn2 0.991 1.67 2.0 0.25", "109 In2GaZn 1.034 1.55 0.5 1.05", "110 InGaZn 0.977 2.34 0.5 0.64", "111 In2GaZn 0.972 2.11 0.7 1.32", "112 In3Zn 0.972 2.30 1.0 0.88", "113 In2Zn2 1.012 1.61 1.0 0.36", "114 Ga2Zn 0.993 1.70 1.2 0.60", "115 In3Ga 1.009 1.62 0.9 0.96", "116 In3Ga 0.995 1.82 0.4 1.41", "117 In3 0.988 1.70 0.7 0.34", "118 InGaZn3 0.977 1.96 0.3 0.83", "119 In2Zn2 1.015 1.60 0.9 0.84", "120 In2Zn 0.969 2.66 0.7 0.00", "121 In2Zn2 0.974 1.99 0.6 0.34", "122 GaZn3 0.967 2.34 0.6 0.93", "123 GaZn3 1.012 1.63 0.5 0.83", "124 InGaZn2 0.967 2.46 1.3 0.84", "126 InZn3 0.972 2.08 0.8 0.22", "127 In3Ga 0.986 1.85 0.8 0.91", "128 In3Zn 0.990 1.83 0.7 0.38", "129 In2Zn2 0.978 2.14 0.5 0.66", "130 In2GaZn 0.972 2.06 0.4 1.17", "131 In3Ga 1.016 1.53 0.7 0.67", "132 In2Ga 0.969 2.00 0.8 0.72", "133 In2Zn 0.980 2.16 0.7 0.13", "134 GaZn2 0.986 1.86 0.6 0.36", "135 In4 1.005 1.75 0.7 0.87", "136 In2Ga 0.975 2.45 0.4 0.89", "137 In2Zn 0.984 1.82 0.3 0.10", "138 Ga2Zn 0.975 2.36 0.2 1.15", "139 In3Zn 0.975 2.34 0.9 0.55", "140 In2Zn2 0.979 2.04 0.6 1.37", "141 In2Zn2 0.979 2.04 0.5 0.60", "142 GaZn3 0.990 1.80 0.6 0.77", "143 In3Ga 1.005 1.71 0.6 1.54", "144 InZn3 0.971 2.39 1.0 0.19", "145 InZn3 0.996 1.70 0.4 0.15", "146 InGaZn 0.968 2.40 0.4 0.42", "147 In2GaZn 0.995 1.78 1.0 1.19", "148 In2GaZn 0.979 2.09 0.6 1.50", "149 In2Zn2 0.986 1.67 0.5 0.74", "150 In3Ga 0.983 1.79 0.6 0.55", "151 In2GaZn 1.031 1.57 0.7 1.50", "152 Ga2Zn2 1.067 1.33 1.1 0.43", "153 InZn3 0.980 1.86 1.1 0.90", "154 InZn3 0.983 1.79 0.6 0.35", "155 In2Zn2 1.000 1.64 0.9 0.44", "156 Zn3 0.983 1.88 1.0 0.27", "157 In4 1.000 1.70 0.7 1.27", "158 In3Zn 0.998 1.76 0.6 1.25", "159 InZn3 0.975 2.11 0.7 1.42", "160 In3 1.033 1.56 0.4 0.50"], "mean_eV": 0.74, "standard_deviation_eV": 0.38, "mean_by_metals_eV": {"In2Zn": "0.17 at 5 sites", "In3": "0.44 at 4 sites", "Ga2Zn2": "0.50 at 3 sites", "InGaZn": "0.52 at 4 sites", "InZn3": "0.57 at 8 sites", "In2Ga": "0.60 at 4 sites", "In2Zn2": "0.74 at 12 sites", "In3Zn": "0.76 at 5 sites", "InGaZn2": "0.79 at 6 sites", "Ga2Zn": "0.85 at 4 sites", "InGa2": "0.93 at 4 sites", "GaZn3": "0.96 at 5 sites", "In3Ga": "1.01 at 6 sites", "In2GaZn": "1.03 at 11 sites", "In4": "1.03 at 5 sites"}}, "O_on_which_no_minimum_was_kept": {"In3Zn": 1}, "cell's_gap_eV": {"r²SCAN": 1.2, "HSE06": 2.32, "DD-PBE0": 3.15, "HISS": 3.23, "HSE06, relaxed": 2.36}, "lowest_at_charge_+1": [{"site": "O 120 (In2Zn)", "its_metals_in_the_perfect_film_(and_how_many_O_each_has)": "Zn at 1.95 Å (4 O), In at 2.09 Å (6 O), In at 2.20 Å (6 O)", "hydrogen_is": "a hydroxyl", "hydrogen": [{"nearest_O_Å": 0.969, "next_O_Å": 2.66, "between_those_O_Å": 2.86, "nearest_O's_metals": "In at 2.17 Å (6 O), In at 2.31 Å (6 O)", "Bader_charge_e": 0.56}], "H's_wavenumbers_cm⁻¹": [3704, 786, 685], "film's_change": {"furthest_move": "Zn by 0.66 Å", "move_over_0.5_Å": "1 Zn and 1 O", "bonds_broken": "1 Zn–O", "bonds_made": "1 Zn–O"}, "atoms_within_3.5_Å_xyz": "H 0.00 0.00 0.00; O 0.43 0.40 -0.77; In 0.47 2.53 -0.38; O -1.37 -1.68 -1.54; In -1.29 0.29 -2.31; Zn 2.52 -1.06 -0.06; O -1.22 0.01 2.47; Zn -0.18 -1.57 2.26; O 1.82 -1.16 1.82; O 1.34 2.05 1.54; Zn -0.36 1.76 2.45; O -1.30 2.80 0.86; O -2.91 1.00 -1.03; O -0.29 -3.19 1.12; Zn 2.71 0.57 1.97; In 0.06 -3.27 -0.94; O -0.91 2.52 -2.18", "formation_energy_eV": {"r²SCAN": -1.27, "HSE06": -1.14, "DD-PBE0": -0.79, "HISS": -0.83, "HSE06, relaxed": -1.13}}, {"site": "O 120 (In2Zn)", "its_metals_in_the_perfect_film_(and_how_many_O_each_has)": "Zn at 1.95 Å (4 O), In at 2.09 Å (6 O), In at 2.20 Å (6 O)", "hydrogen_is": "a hydroxyl", "hydrogen": [{"nearest_O_Å": 0.969, "next_O_Å": 2.72, "between_those_O_Å": 2.91, "nearest_O's_metals": "In at 2.19 Å (6 O), In at 2.35 Å (6 O), Zn at 2.50 Å (5 O)", "Bader_charge_e": 0.56}], "H's_wavenumbers_cm⁻¹": [3695, 798, 695], "film's_change": {"furthest_move": "Zn by 0.60 Å", "move_over_0.5_Å": "1 Zn", "bonds_made": "1 Zn–O"}, "atoms_within_3.5_Å_xyz": "H 0.00 0.00 0.00; O 0.46 0.37 -0.77; In 0.47 2.53 -0.40; Zn 2.49 -0.93 -0.12; In -1.29 0.30 -2.33; Zn -0.19 -1.59 2.20; O -1.44 -1.67 -1.59; O -1.21 -0.01 2.47; O 1.83 -1.22 1.75; O 1.33 2.04 1.53; Zn -0.38 1.76 2.42; O -1.31 2.80 0.84; O -2.92 1.02 -1.04; Zn 2.68 0.55 1.96; O -0.28 -3.21 1.05; In -0.03 -3.29 -1.01; O -0.90 2.51 -2.19; O 2.04 -2.63 -0.97", "formation_energy_eV": {"r²SCAN": -1.2, "HSE06": -1.05, "DD-PBE0": -0.7, "HISS": -0.71, "HSE06, relaxed": -1.13}, "notes": ["Converging it again in HSE06 moved an atom by 0.6 Å, to the same structure as another site, so the two count once in relaxed HSE06."]}], "lowest_H⁻_at_charge_−1,_from_169_starts": [{"hydrogen_is": "H on metal", "hydrogen": [{"nearest_O_Å": 2.431, "its_metals": "Zn at 1.65 Å (4 O), In at 1.84 Å (5 O)", "Bader_charge_e": -0.4}], "H's_wavenumbers_cm⁻¹": [1760, 761, 550], "film's_change": {"furthest_move": "O by 0.74 Å", "move_over_0.5_Å": "1 O and 1 Zn", "bonds_broken": "2 Zn–O", "bonds_made": "1 In–O"}, "atoms_within_3.5_Å_xyz": "H 0.00 0.00 0.00; Zn 0.85 -0.18 -1.40; In -0.44 0.08 1.79; O -0.97 0.94 -2.02; O 1.20 -2.16 -0.79; O -0.53 -2.17 1.36; O 1.72 0.70 1.87; O -1.08 2.20 0.99; Zn -1.37 2.42 -0.87; O 2.65 0.80 -1.37; Zn 2.52 1.73 0.44; O -3.14 0.09 0.09; In -1.08 -3.11 -0.59; In -2.90 -0.07 -1.96", "formation_energy_eV": {"r²SCAN": 1.14, "HSE06": 1.02, "DD-PBE0": 0.64, "HISS": 0.55, "HSE06, relaxed": 0.98}}, {"hydrogen_is": "H on metal", "hydrogen": [{"nearest_O_Å": 2.14, "its_metals": "In at 1.70 Å (3 O), Zn at 1.74 Å (4 O)", "Bader_charge_e": -0.34}], "H's_wavenumbers_cm⁻¹": [1880, 1093, 296], "film's_change": {"furthest_move": "Zn by 1.34 Å", "move_over_0.5_Å": "2 Zn and 3 O", "bonds_broken": "1 In–O and 3 Zn–O", "bonds_made": "3 In–O and 3 Zn–O"}, "atoms_within_3.5_Å_xyz": "H 0.00 0.00 0.00; In -1.23 0.59 1.02; Zn 0.55 -1.65 0.10; O 2.06 0.08 -0.59; O -0.31 1.94 -1.38; Ga 1.51 1.72 -1.13; O -1.17 -2.13 0.87; O 1.48 0.99 2.42; O 1.60 -1.76 1.86; O -3.19 0.38 0.39; O -1.36 -0.06 2.96; In 2.98 -0.19 1.39; O -1.05 -2.29 -2.17; O 1.57 -2.73 -1.10; O -1.66 2.65 1.37; Zn -0.84 1.13 -3.19", "formation_energy_eV": {"r²SCAN": 1.23, "HSE06": 1.07, "DD-PBE0": 0.7, "HISS": 0.61, "HSE06, relaxed": 1.03}}], "level_(+1/−1)_with_H⁻_alone_at_−1,_from_the_conduction_edge_eV": {"r²SCAN": 1.2, "HSE06": 1.08, "DD-PBE0": 0.72, "HISS": 0.69, "HSE06, relaxed": 1.06}, "methods_agree_on_its_sign": true, "lowest_hydroxyls_beside_two_trapped_electrons_at_charge_−1,_from_405_starts": [{"hydrogen_is": "a hydroxyl", "hydrogen": [{"nearest_O_Å": 0.999, "next_O_Å": 1.62, "between_those_O_Å": 2.58, "nearest_O's_metals": "Zn at 2.06 Å (4 O), Zn at 2.10 Å (5 O), In at 2.14 Å (4 O)", "Bader_charge_e": 0.63}], "trapped_electrons": {"of_the_highest_filled_level": "In with 3 O has 23% (and gains 0.68 e), In with 4 O has 14% (and gains 0.41 e)", "closest_of_those_metals": "In–In at 2.74 Å, against 3.41 in the perfect film"}, "H's_wavenumbers_cm⁻¹": [3037, 1058, 985], "film's_change": {"furthest_move": "O by 1.69 Å", "move_over_0.5_Å": "4 O and 1 In", "bonds_broken": "4 In–O", "bonds_made": "1 In–O and 2 Zn–O"}, "atoms_within_3.5_Å_xyz": "H 0.00 0.00 0.00; O 0.76 -0.32 0.57; O -1.00 0.13 -1.27; In 1.02 -2.36 0.00; O 1.75 1.89 -0.85; Zn 2.70 0.41 0.20; Zn 0.93 0.14 2.57; In -0.14 1.86 -2.03; Ga -1.48 -1.46 -1.99; Zn -2.80 0.85 -0.56; O -3.03 -0.87 0.30; O -0.72 -2.89 -1.17; O -0.26 1.59 2.81; O -1.85 2.62 -0.70", "formation_energy_eV": {"r²SCAN": 0.7, "HSE06": 0.4, "DD-PBE0": 0.05, "HISS": 0.11, "HSE06, relaxed": 0.35}, "notes": ["Here, in r²SCAN, the highest filled level lies over the conduction edge or within 0.3 eV of it, so in a larger cell the band may take its electrons."]}, {"hydrogen_is": "a hydroxyl", "hydrogen": [{"nearest_O_Å": 0.999, "next_O_Å": 1.57, "between_those_O_Å": 2.54, "nearest_O's_metals": "In at 2.06 Å (6 O), In at 2.12 Å (6 O)", "Bader_charge_e": 0.63}], "trapped_electrons": {"of_the_highest_filled_level": "Zn with 3 O has 18% (and gains 0.50 e), Zn with 4 O has 11% (and gains 0.28 e)", "closest_of_those_metals": "Zn–Zn at 2.44 Å, against 3.24 in the perfect film"}, "H's_wavenumbers_cm⁻¹": [2980, 1076, 853], "film's_change": {"furthest_move": "O by 1.25 Å", "move_over_0.5_Å": "2 O and 1 Zn", "bonds_broken": "2 Zn–O", "bonds_made": "1 Zn–O"}, "atoms_within_3.5_Å_xyz": "H 0.00 0.00 0.00; O -0.52 0.85 -0.06; O 0.62 -1.40 -0.33; Zn 2.17 -1.20 0.78; In -1.97 0.61 -1.60; O -2.34 -1.36 -0.89; In 1.19 -1.07 -2.36; In -0.16 2.83 0.34; In -0.79 -2.91 -0.28; O -0.50 -0.04 -3.02; O 1.30 -0.98 2.61; O 2.83 -0.33 -1.29; Zn -0.71 -1.32 2.91; O 0.73 2.29 2.25; Zn 2.09 0.81 2.61", "formation_energy_eV": {"r²SCAN": 0.88, "HSE06": 0.72, "DD-PBE0": 0.41, "HISS": 0.52, "HSE06, relaxed": 0.63}, "notes": ["Here, in r²SCAN, HSE06, HISS and relaxed HSE06, the highest filled level lies over the conduction edge or within 0.3 eV of it, so in a larger cell the band may take its electrons."]}], "that_level_with_the_lower_of_H⁻_and_a_hydroxyl_beside_two_trapped_electrons_eV": {"r²SCAN": 0.98, "HSE06": 0.77, "DD-PBE0": 0.42, "HISS": 0.47, "HSE06, relaxed": 0.74}, "methods_agree_on_that_one's_sign": true, "note_on_it": "In r²SCAN it rests on a shallow trap, whose electrons the band may take in a larger cell.", "notes": ["The defect was undone at 54 minima of charge +1, and the film gained under 0.05 eV at each."], "run_times": ["rough r²SCAN relaxations of a search, in our DFT code, 182 runs (161 to 162 atoms): 92 to 2,418 s each on 4 vCPUs (AMD EPYC, Intel Xeon).", "r²SCAN single points at the search's sites, with the search for lower states, in our DFT code, 4 runs (162 atoms): 74 to 103 s each on one H200.", "r²SCAN single points at the search's sites, with the search for lower states, in our DFT code (162 atoms): 9 s on one H100.", "r²SCAN relaxation and single point, in our DFT code, 11 runs (162 atoms): 13 to 20 s each on one H200.", "single points in HSE06, DD-PBE0, HISS, with the search for lower states, in our DFT code, 22 runs (161 to 162 atoms): 36 to 67 s each on one H200.", "HSE06 relaxation and single point, in our DFT code, 12 runs (161 to 162 atoms): 19 to 35 s each on one H200.", "r²SCAN relaxation and single point, in our DFT code, 4 runs (161 to 162 atoms): 195 to 916 s each on 8 vCPUs (AMD EPYC, Intel Xeon).", "rough r²SCAN relaxations of a search, in our DFT code (161 atoms): 42 s on 8 vCPUs (AMD EPYC).", "single points in r²SCAN, HSE06, DD-PBE0, HISS, with the search for lower states, in our DFT code (161 atoms): 119 s on one H200.", "single points in HSE06, with the search for lower states, in our DFT code (161 atoms): 34 s on one H200.", "the whole cell's rough r²SCAN force constants, by finite differences, in our DFT code, 18 runs (162 atoms): 117 to 248 s each on one H200.", "r²SCAN saddle search and single point, in our DFT code, 10 runs (162 atoms): 13 to 21 s each on one H200.", "HSE06 saddle search and single point, in our DFT code, 9 runs (162 atoms): 26 to 58 s each on one H200.", "the molecule H₂ in each method, in our DFT code (2 atoms): 104 s on one H200.", "r²SCAN force constants by finite differences, in our DFT code, 10 runs (162 atoms): 13 to 17 s each on one H200.", "single points in HSE06, DD-PBE0, HISS, with the search for lower states, in our DFT code, 2 runs (162 atoms): 39 to 43 s each on one H100.", "HSE06 relaxation and single point, in our DFT code, 2 runs (162 atoms): 28 to 35 s each on one H100.", "r²SCAN force constants by finite differences, in our DFT code, 2 runs (162 atoms): 337 to 711 s each on 8 vCPUs (AMD EPYC, Intel Xeon)."]}